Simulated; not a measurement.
{"formula": "Ba2Pt4InSb3", "space_group": "P-4m2", "property": "orbital make-up of the electronic states", "method": {"name": "r²SCAN, with Löwdin's projections of the states", "program": "our DFT code", "known_error": "In our tests on 61 crystals, our DFT code and VASP agreed within 0.05 eV on a centre and 1 point on a share nine times in ten, but another choice of orbitals often changes a share by 10 to 60% of itself, and typically moves a centre by 0.1 eV, or by 0.3 for an early metal's d and 0.7 for a metal's p."}, "notes": ["Our DFT code projects the states on free atoms' orbitals, made orthogonal by Löwdin's method, and our own script averages over energy, so counts and shares are approximate.", "A shell's centre is the mean energy of the middle 80% of its filled states, over all its element's atoms, and its marks are the means around their 10% and 90% points. Its count includes its share of the bonds, so a formally empty shell has one too.", "Energies are from the Fermi level, and states are counted down to −12 eV, or −17 for Ba 5p, In 5s, In 5p, Sb 5s and Sb 5p. A shell may have gaps between its marks, so its centre is a mean and needn't be a level. Weight in a distant band can pull a mark far out, and the centre too.", "Densities of states are of both spins, and are converged to about 5%, except beside narrow peaks and in dips. Those at the Fermi level are averaged over about 0.1 eV, so beside a steep edge they take in its tail.", "The rest of the states lies in shells that aren't named, such as most elements' outer s, or in no orbital, as between the atoms. Most metals' empty p shells aren't projected on, so their neighbours' counts and shares take in part of that weight.", "The empty d shell of Ba is projected on for the shares, and not for the counts.", "The d shell of Ba is wide enough to take in part of the neighbours' states, so its weight at the Fermi level can be too high.", "These states are calculated without spin–orbit coupling, which would split Ba 5p, In 5p, Pt 5d and Sb 5p."], "structure": {"cell": {"a": 4.755, "c": 10.704}, "sites": [["Ba", "2g", 0, 0.5, 0.2447], ["Pt", "1a", 0, 0, 0], ["Pt", "1b", 0.5, 0.5, 0], ["Pt", "2g", 0, 0.5, 0.6248], ["In", "1c", 0.5, 0.5, 0.5], ["Sb", "1d", 0, 0, 0.5], ["Sb", "2g", 0, 0.5, 0.8777]], "relaxed_in": "r²SCAN", "starting_structure": "a calculated one from the Alexandria database"}, "values": {"filled_shells": {"Ba 5p": {"electrons_per_atom": 6.0, "centre_eV": -13.47, "lower_mark_eV": -13.6, "upper_mark_eV": -12.5}, "Pt 5d": {"electrons_per_atom": 9.2, "centre_eV": -3.32, "lower_mark_eV": -4.9, "upper_mark_eV": -1.6}, "In 5s": {"electrons_per_atom": 1.4, "centre_eV": -5.73, "lower_mark_eV": -8.0, "upper_mark_eV": -1.3}, "In 5p": {"electrons_per_atom": 2.2, "centre_eV": null, "lower_mark_eV": null, "upper_mark_eV": -0.3}, "Sb 5s": {"electrons_per_atom": 1.7, "centre_eV": -9.91, "lower_mark_eV": -11.2, "upper_mark_eV": -3.7}, "Sb 5p": {"electrons_per_atom": 3.6, "centre_eV": -3.71, "lower_mark_eV": -6.1, "upper_mark_eV": -0.6}}, "states_at_the_fermi_level_per_eV_per_atom": 0.54, "mean_states_per_eV_per_atom_in_ranges_from_the_fermi_level": {"−1.5 to 0 eV": 0.54, "−0.3 to 0 eV": 0.53, "0 to 0.3 eV": 0.47, "0 to 1.5 eV": 0.38}, "shares_at_the_fermi_level_percent": {"Pt 5d": 28, "Sb 5p": 27, "Ba 5d": 20, "In 5p": 11, "Sb 5s": 3, "In 5s": 2, "the rest": 8}, "states_at_the_fermi_level_per_eV_per_atom_of_its_element": {"Ba 5d": 0.56, "Pt 5d": 0.38, "In 5s": 0.1, "In 5p": 0.61, "Sb 5s": 0.057, "Sb 5p": 0.49}}, "ground_state": {"method": "r²SCAN", "program": "our DFT code", "energy_above_hull_meV_per_atom": 15, "magnetic_order": "none"}, "notes_on_the_results": {"notes": ["Part of In 5p lies far down, among the s bands, which pull its lower mark down to −9.6 eV, and can pull its centre too, which comes out at −3.37 eV, so neither is given as a value.", "Within 1.5 eV of the Fermi level the density of states, per eV and atom and averaged over about 0.1 eV, is highest (0.71) at −1.05 eV. Within 1.5 eV of the Fermi level it is lowest (0.24) at +1.25 eV."]}, "run_times": {"this_property": ["Our DFT code, r²SCAN single point with density of states, 2 runs (10 atoms, 256 k-points, 1,176-point k-mesh for the density of states): 45 to 48 s each on 16 vCPUs (AMD EPYC).", "Of these, the runs added for the analysis of the shells (methods run: r²SCAN) used 13 vCPU-minutes.", "Of these, the runs added for the analysis of the Fermi level (methods run: r²SCAN) used 12 vCPU-minutes.", "A calculation may also rest on runs that weren't added for it."]}}